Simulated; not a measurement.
{"formula": "TaFeB", "space_group": "P-62m", "property": "a calculation that gave no result", "of": {"calculation": "magnetocrystalline anisotropy", "settings": {"functional": "r2SCAN", "self-consistent": false}}, "method": {"name": "magnetocrystalline anisotropy, for the crystal as relaxed in r²SCAN", "program": "dft"}, "notes": ["The remaining notes are on the crystal's structure and ground state.", "r²SCAN puts the magnetic metals Cr, Fe and Co too low in energy beside many of their compounds, so one that has been made can seem unstable, most of all where that element is among its competing phases.", "r²SCAN can give a metal moments that are too large, or that the real one lacks, and can choose the wrong order."], "caution": "The crystal's structure or ground state is in some doubt; see the notes after the results.", "structure": {"cell": {"a": 6.01, "c": 3.157}, "sites": [["Ta", "3f", 0.4093, 0, 0], ["Fe", "3g", 0.7569, 0, 0.5], ["B", "1a", 0, 0, 0], ["B", "2d", "1/3", "2/3", 0.5]], "relaxed_in": "r²SCAN", "starting_structure": "a calculated one from the Materials Project"}, "ground_state": {"method": "r²SCAN", "program": "dft", "energy_above_hull_meV_per_atom": 32, "magnetic_order": "ferrimagnetic"}, "notes_on_the_results": {"notes": ["The anisotropy is not settled, since the spins' response to spin–orbit coupling comes out unstable. An unstable response may be the method's fault, or the calculated collinear order may be no minimum.", "The remaining notes are on the crystal's structure and ground state.", "Learned potentials relaxed some other structures of this formula and put them higher, and DFT didn't calculate them, so one may still be lower.", "A non-collinear magnetic order, of which none was calculated, is likely to be lower.", "In its magnetic order, a distortion shifts atoms by up to 0.01 Å, which is averaged out in the structure that is given."]}, "run_times": {"this_calculation": ["r²SCAN single point with force-theorem magnetic anisotropy, stopped by an error, 3 runs (9 atoms, 432 k-points, spin-polarised): 31 to 88 s each on 16 vCPUs, summing to 2.5 min."]}}